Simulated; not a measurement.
{"formula": "In3GaAs4", "space_group": "P-43m", "property": "a calculation that gave no result", "of": {"calculation": "band gap's change with temperature"}, "method": {"name": "the non-adiabatic theory of Allen, Heine and Cardona, with r²SCAN's electrons and harmonic phonons from displaced atoms in a supercell", "program": "dft"}, "caution": "The crystal's structure or ground state is in some doubt; see the notes after the results.", "structure": {"cell": {"a": 5.973}, "sites": [["In", "3c", 0, 0.5, 0.5], ["Ga", "1a", 0, 0, 0], ["As", "4e", 0.2395, 0.2395, 0.2395]], "relaxed_in": "r²SCAN+rVV10", "starting_structure": "an ordered model of a disordered alloy, made by putting other elements into a structure from the Materials Project or the Crystallography Open Database and relaxing it with the learned potential PET-OMat"}, "ground_state": {"method": "r²SCAN+rVV10", "program": "dft", "energy_above_hull_meV_per_atom": 15, "magnetic_order": "none"}, "notes_on_the_results": {"notes": ["The long polar waves need the crystal's Born charges, which couldn't be had. In r²SCAN the least direct gap is under 0.3 eV, which is too small for us to rely on the response to a field.", "The remaining notes are on the crystal's structure and ground state.", "In r²SCAN+rVV10, a gap as narrow as this crystal's is often half the real one, or less."]}, "run_times": {"this_calculation": ["r²SCAN single point (8 atoms, 256 k-points): 15 s on 4 vCPUs (Intel Xeon).", "r²SCAN DFPT permittivity and Born charges with their ground state (8 atoms, 256 k-points, 256-point k-mesh for the density and further k-points of its own for the field's response): 31 s on 16 vCPUs (AMD EPYC).", "The learned potential PET-OMAD, relaxation, and quasi-harmonic phonons in supercells (8-atom unit cell): 50 s on 4 vCPUs (AMD EPYC).", "r²SCAN+rVV10 single point, 7 runs (8 atoms, 256 k-points): 10 to 12 s each on 4 vCPUs, summing to 77 s.", "r²SCAN+rVV10 single point with band energies, 7 runs (8 atoms, 108 k-points, bands at 51 k-points): 16 to 18 s each on 4 vCPUs, summing to 2.0 min.", "The learned potential PET-MAD, relaxation, and quasi-harmonic phonons in supercells (8-atom unit cell): 86 s on 4 vCPUs (AMD EPYC).", "Together these used 31 vCPU-minutes."]}}